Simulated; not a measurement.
{"formula": "Mg2Rh12B7", "space_group": "P-6", "property": "electric field gradients and quadrupole couplings", "method": {"name": "r²SCAN", "program": "dft", "known_error": "In our tests on 74 crystals, 83 quadrupole couplings of various elements lay typically 10% from the measured ones, and within 25% four times in five, though small ones can be far off."}, "notes": ["The gradients are for atoms at rest. Vzz is the tensor's principal value of largest size. A coupling is the size of eQVzz/h, for the isotope's tabulated quadrupole moment Q (Stone, IAEA, INDC(NDS)-0833, 2021). A site's number counts its element's sites in the structure's order."], "structure": {"cell": {"a": 8.687, "c": 3.789}, "sites": [["Mg", "1a", 0, 0, 0], ["Mg", "1d", "1/3", "2/3", 0.5], ["Rh", "3j", 0.1165, 0.4402, 0], ["Rh", "3j", 0.3843, 0.2035, 0], ["Rh", "3k", 0.0658, 0.7999, 0.5], ["Rh", "3k", 0.5511, 0.1201, 0.5], ["B", "1e", "2/3", "1/3", 0], ["B", "3j", 0.0782, 0.6596, 0], ["B", "3k", 0.2855, 0.0575, 0.5]], "relaxed_in": "r²SCAN", "starting_structure": "a calculated one from the Alexandria database"}, "values": {"sites": {"Mg1": {"Vzz_1e21_V_per_m2": -0.3, "asymmetry": 0.0, "isotope": "25Mg", "quadrupole_coupling_size_MHz": 1.42, "highest_NQR_line_MHz": 0.427}, "Mg2": {"Vzz_1e21_V_per_m2": -1.61, "asymmetry": 0.0, "isotope": "25Mg", "quadrupole_coupling_size_MHz": 7.76, "highest_NQR_line_MHz": 2.33}, "Rh1": {"Vzz_1e21_V_per_m2": 6.2, "asymmetry": 0.49}, "Rh2": {"Vzz_1e21_V_per_m2": 7.45, "asymmetry": 0.21}, "Rh3": {"Vzz_1e21_V_per_m2": 6.39, "asymmetry": 0.42}, "Rh4": {"Vzz_1e21_V_per_m2": 7.53, "asymmetry": 0.56}, "B1": {"Vzz_1e21_V_per_m2": 0.67, "asymmetry": 0.0, "Vzz_axis": "along c", "isotope": "11B", "quadrupole_coupling_size_MHz": 0.657, "highest_NQR_line_MHz": 0.329}, "B2": {"Vzz_1e21_V_per_m2": 0.83, "asymmetry": 0.56, "Vzz_axis": "along c", "isotope": "11B", "quadrupole_coupling_size_MHz": 0.81, "highest_NQR_line_MHz": 0.426}, "B3": {"Vzz_1e21_V_per_m2": -0.61, "asymmetry": 0.16, "Vzz_axis": "at right angles to c", "isotope": "11B", "quadrupole_coupling_size_MHz": 0.599, "highest_NQR_line_MHz": 0.301}}}, "ground_state": {"method": "r²SCAN", "program": "dft", "energy_above_hull_meV_per_atom": 76, "magnetic_order": "none"}, "notes_on_the_results": {"notes": ["By Löwdin's projections, B1's p orbital along the axis of Vzz holds 0.82 electrons, and the two across it 0.83 each on average; B2's p orbital along the axis of Vzz holds 0.80 electrons, and the two across it 0.86 each on average; B3's p orbital along the axis of Vzz holds 0.88 electrons, and the two across it 0.84 each on average. These counts move charge from anions to cations, so they compare only between sites with like neighbours, and to about 0.03 electron. In our tests an imbalance of under 0.2 electron followed the gradient poorly.", "At Mg1, Mg2, Rh1, Rh2, Rh3 and Rh4, a coarser mesh of k-points may change the gradient by up to a quarter, or by 0.04 × 10²¹ V/m² where it is small."]}, "run_times": {"this_property": ["r²SCAN single point with electric field gradients, 2 runs (21 atoms): 36 s (468 k-points) and 54 s (1,088 k-points) on 16 vCPUs (Intel Xeon).", "r²SCAN single point (21 atoms, 468 k-points): 45 s on 16 vCPUs (Intel Xeon).", "Together these used 36 vCPU-minutes."]}}